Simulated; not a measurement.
{"formula": "SrAgAs", "space_group": "P6_3/mmc", "property": "elastic stiffness", "method": {"name": "r²SCAN, from the stresses under strains of about 1% with the atoms relaxed, at 0 K", "program": "dft", "known_error": "In our tests of r²SCAN on semiconductors and insulators without moments, the bulk modulus was typically 6% from the measured one (167 crystals), and the shear modulus 4%, mostly too high (57). The strained cells have tetrahedra with Blöchl's correction."}, "notes": ["The constants are the independent ones, in Voigt's notation, with x along a and y in the plane of a and b.", "The first three moduli are a polycrystal's, as Hill's means of Reuss's and Voigt's bounds, and they give the sound speeds and the Debye temperature. The hydrostatic bulk modulus is a single crystal's, in the limit of zero pressure. The minimum conductivity is Cahill's estimate of what vibrations alone would carry in the same solid fully disordered, at high temperature, and isn't the crystal's.", "An elastically stable crystal can still have unstable vibrations."], "caution": "The crystal's structure or ground state is in some doubt; see the notes after the results.", "structure": {"cell": {"a": 4.537, "c": 8.382}, "sites": [["Sr", "2a", 0, 0, 0], ["Ag", "2c", "1/3", "2/3", 0.25], ["As", "2d", "1/3", "2/3", 0.75]], "relaxed_in": "r²SCAN", "starting_structure": "a calculated one from the Open Quantum Materials Database"}, "values": {"bulk_modulus_GPa": 55.3, "shear_modulus_GPa": 35.1, "young_modulus_GPa": 86.9, "poisson_ratio": 0.24, "elastically_stable": true, "elastic_constants_GPa": {"C11": 131, "C12": 47.2, "C13": 24.9, "C33": 71.8, "C44": 29.4}, "density_g_per_cm3": 6.01, "hydrostatic_bulk_modulus_GPa": 52.0, "bulk_modulus_bounds_GPa": [52.0, 58.7], "shear_modulus_bounds_GPa": [34.2, 35.9], "universal_anisotropy_index": 0.38, "bulk_over_shear_modulus": 1.58, "young_moduli_along_x_y_z_GPa": [110, 110, 64.8], "linear_compressibilities_along_x_y_z_per_TPa": [4.06, 4.06, 11.1], "longitudinal_sound_speed_km_per_s": 4.12, "transverse_sound_speed_km_per_s": 2.42, "mean_sound_speed_km_per_s": 2.68, "debye_temperature_K": 273, "minimum_lattice_thermal_conductivity_W_per_m_K": 0.58}, "measured": ["Measured: Debye temperature 220 K (single crystal, calorimetric, low-temperature Cp/T fit with T^3 and T^5 terms)."], "ground_state": {"method": "r²SCAN", "program": "dft", "energy_above_hull_meV_per_atom": 0, "magnetic_order": "none"}, "notes_on_the_results": {"notes": ["The remaining notes are on the crystal's structure and ground state.", "The crystal's relaxation began in space group P6_3mc with 6 atoms in the primitive cell, and ended within 0.03 Å of the higher symmetry of space group P6_3/mmc.", "Learned potentials relaxed some other structures of this formula and put them higher, and DFT didn't calculate them, so one may still be lower.", "In r²SCAN, a gap as narrow as this crystal's is often half the real one, or less."]}, "run_times": {"this_property": ["r²SCAN relaxation in a fixed cell for the elastic constants, 4 runs (6 atoms, 1,800 k-points): from 7 s (1 step) to 46 s (3 steps) on 16 vCPUs, summing to 96 s."]}}